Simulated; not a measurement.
{"material": "amorphous Si₂N₂O", "defect": "Pd in place of Si", "method": "These results are calculated by density functional theory, in the hybrid HSE06 unless a key names another functional. The film is modelled by 6 periodic cells, with no surface, which were chosen from 32 for a low energy, a wide gap and few dangling bonds. First the learned potential PET-MAD-S 1.6 quenched 1 from the melt at about 60 K/ps, with springs to keep hot anions from pairing; learned NEP potentials quenched 5 from the melt at about 4 K/ps and a chosen density, with springs against gas molecules, and the learned PET-MAD-S 1.6 annealed those. r²SCAN then aged each by keeping whichever of over 100 local disturbances lowered it, and r²SCAN+rVV10 relaxed it to zero stress. Plain r²SCAN then relaxed its atoms once more. Each site is a random Si atom of a cell. The film only relaxes about the defect, and isn't melted or annealed with it, so an impurity that was there during growth may be bonded otherwise. Our plane-wave PAW DFT code relaxed each charge at fixed volume and spin, first in r²SCAN (500 eV) from distorted starts and from the neighbouring charges' structures, and then in HSE06 (450 eV) from the best of those, at the k-point (¼, ¼, ¼), with Γ too for the band edges. Spin–orbit coupling and zero-point motion are left out. Charged cells have Kumagai and Oba's correction, and vertical levels that of Gake et al., both in our own code, with the film's dielectric constants from perturbation theory in r²SCAN, at Γ in one to three of its cells.", "known_error": "In our tests, mostly on vacancies, H and main-group guests in oxides and nitrides, a site's thermodynamic level in HSE06 moved by 0.05 eV in VASP at the same structures (root mean square), by 0.2 in a cell four times as large, and by 0.2 with 60% more starts, which moved a mean of six sites by 0.1. Most hardly moved, and a few by 1 eV or more. Those starts moved HSE06's vertical levels by 0.4 eV, and formation energies in both HSE06 and r²SCAN by 0.2, apart from two sites in Si₃N₄. Where we compared them, HSE06's gaps of such cells lay from about 1.5 eV under measured ones (SiO₂ and AlN) to about 1 over (Nb₂O₅), so whether a level near an edge is in a real film's gap isn't settled.", "check_against_measurements": "We found no measured level of an identified defect in an amorphous nitride. In HSE06, eleven vertical levels in amorphous oxides were 0.9 eV from measured absorption, photoemission and detrapping energies (root mean square), which misses our bar of 0.6, though an absorption also has the attraction that these leave out. The error in a change was 1.2 eV, against 2.1 for predicting none. HSE06's thermodynamic levels in two silicate glasses failed against redox potentials in melts: under 80% of pairs were in order, and changes were worse than predicting none. A melt compensates each charge and these cells don't, and the errors follow the defect's charge, by about 1 eV for each unit.", "definitions": "A level is the Fermi level at which two relaxed charges are equal in energy, whatever barrier lies between them. A vertical level keeps the atoms of its first charge, and has no attraction between electron and hole. Each method's edges are its own highest filled and lowest empty levels of the same cell with nothing added. They can be tail states, and they and the film's own traps can lie on the miscoordinated atoms that a fast quench leaves. U is the level at which a charge gains an electron less that at which it loses one. It is given only at sites where every carrier is on or beside the defect, and the spin on the Pd changes in both steps with no bond between anions made or broken, so its mean needn't be the difference of the mean levels. A carrier counts as spread if under about half of it lies in a sphere of 15 atoms' volume. So small a cell can't hold a shallow, hydrogen-like state. A state with no unpaired electron is spin-restricted. Each method has its own state of each charge, which is the lowest that it found, except that one with a spread carrier has to be 0.7 eV lower to count, and one with a carrier trapped elsewhere 0.5 eV. Charges that weren't tried can be lower, as the film itself can trap further carriers. A bond is any contact within 0.45 Å of the covalent radii's sum that no third atom bridges at over 80°. Formation energies have the Fermi level at the method's own valence edge, and exchange atoms with fcc Pd and Si. They leave out what the glass itself gained, where undoing the defect shows a gain. If the Pd held all the change, its formal valence would be the charge plus 4. An atom's spin or share is that in its Voronoi cell.", "charges_tried": ["+1", "0", "−1", "−2"], "charges_left_out_as_too_large_for_the_cell": ["−3", "−4"], "site": "4 of 6", "place_angstrom": [10.0, 7.32, 6.88], "bonds_of_the_Si_that_was_there_in_r2scan": "O at 1.62, O at 1.70, N at 1.72, N at 1.78 Å", "the_host_cells_atoms_by_number_of_bonds_in_r2scan": {"N": {"2": 1, "3": 42, "4": 1}, "O": {"2": 21, "3": 1}, "Si": {"4": 43, "5": 1}}, "structure_before_relaxing_made_from_the_r2scan_host": {"lattice_angstrom": [[10.914, -0.054, 0.13], [-0.053, 10.966, 0.241], [0.13, 0.241, 10.804]], "positions_angstrom": {"N1": [7.07, 7.89, 7.65], "N2": [8.35, 8.56, 3.06], "N3": [9.15, 5.31, 3.82], "N4": [4.66, 2.95, 1.29], "N5": [0.16, 7.31, 9.92], "N6": [0.18, 7.77, 3.77], "N7": [9.4, 1.36, 2.13], "N8": [4.72, 7.59, 9.45], "N9": [7.15, 4.11, 5.3], "N10": [1.96, 6.48, 0.44], "N11": [10.13, 6.5, 1.86], "N12": [2.48, 6.41, 8.42], "N13": [0.32, 10.53, 9.38], "N14": [7.04, 9.57, 5.29], "N15": [10.69, 0.41, 7.08], "N16": [4.58, 2.88, 9.33], "N17": [0.65, 8.8, 1.21], "N18": [1.11, 5.06, 3.79], "N19": [4.57, 0.67, 7.57], "N20": [6.7, 1.43, 5.86], "N21": [6.26, 9.37, 9.93], "N22": [10.74, 10.15, 3.73], "N23": [9.74, 8.45, 8.15], "N24": [2.72, 9.41, 2.91], "N25": [6.81, 4.29, 10.28], "N26": [9.08, 0.67, 4.9], "N27": [0.22, 2.04, 4.36], "N28": [8.83, 8.58, 10.92], "N29": [4.14, 2.86, 6.56], "N30": [2.09, 1.67, 8.58], "N31": [4.63, 4.91, 4.65], "N32": [6.81, 4.12, 2.55], "N33": [9.22, 5.74, 6.67], "N34": [9.28, 2.9, 6.58], "N35": [4.42, 7.42, 1.33], "N36": [1.86, 0.17, 0.3], "N37": [9.03, 4.03, 0.93], "N38": [4.16, 11.0, 5.42], "N39": [3.83, 0.69, 2.48], "N40": [4.1, 5.25, 10.42], "N41": [7.07, 0.14, 3.15], "N42": [5.15, 9.08, 3.41], "N43": [2.75, 3.19, 3.56], "N44": [4.99, 5.14, 7.8], "O45": [4.12, 9.87, 0.55], "O46": [9.26, 8.27, 5.68], "O47": [2.71, 5.19, 6.16], "O48": [7.08, 1.91, 0.96], "O49": [8.5, 10.62, 9.13], "O50": [2.2, 10.32, 7.25], "O51": [0.53, 4.55, 7.42], "O52": [0.39, 3.21, 2.02], "O53": [0.66, 7.03, 6.59], "O54": [3.16, 6.91, 3.8], "O55": [2.4, 3.08, 10.89], "O56": [7.64, 10.5, 0.95], "O57": [7.62, 6.35, 1.67], "O58": [9.33, 3.99, 8.99], "O59": [6.92, 3.19, 7.84], "O60": [5.27, 2.46, 3.88], "O61": [7.24, 6.82, 5.12], "O62": [8.61, 6.26, 9.69], "O63": [4.64, 9.01, 7.33], "O64": [10.91, 2.27, 10.65], "O65": [2.31, 8.95, 9.78], "O66": [3.49, 5.1, 2.18], "Si67": [10.14, 1.57, 5.9], "Si68": [4.92, 8.69, 10.79], "Si69": [10.18, 0.81, 3.57], "Si70": [3.12, 10.66, 1.51], "Si71": [9.83, 4.28, 7.47], "Si72": [10.1, 2.67, 1.21], "Si73": [4.06, 10.4, 3.85], "Si74": [8.49, 4.71, 10.17], "Si75": [4.24, 4.56, 6.29], "Si76": [7.34, 8.14, 6.09], "Si77": [5.95, 3.99, 4.05], "Si78": [0.45, 7.12, 0.78], "Si79": [3.76, 2.05, 8.1], "Si80": [3.02, 5.13, 3.75], "Si81": [7.46, 0.29, 4.84], "Si82": [9.49, 7.61, 9.65], "Si83": [1.08, 3.31, 3.5], "Si84": [1.27, 9.93, 10.63], "Si85": [4.96, 1.43, 6.0], "Si86": [6.85, 9.4, 3.58], "Si87": [3.91, 3.59, 10.72], "Si88": [3.82, 10.33, 7.02], "Si89": [7.53, 2.85, 6.39], "Si90": [4.01, 2.37, 2.79], "Si91": [1.83, 7.37, 9.63], "Si92": [4.12, 6.09, 8.93], "Si93": [8.19, 5.49, 5.26], "Si94": [9.91, 10.19, 8.44], "Si95": [7.82, 0.76, 1.75], "Si96": [9.74, 8.76, 4.12], "Si97": [0.96, 9.08, 2.88], "Si98": [5.79, 8.5, 8.45], "Si99": [8.3, 4.97, 2.28], "Si100": [8.69, 7.56, 1.66], "Si101": [5.88, 3.93, 8.82], "Si102": [3.5, 6.02, 0.91], "Si103": [1.57, 5.78, 7.13], "Si104": [6.31, 3.32, 1.07], "Si105": [1.55, 1.88, 10.25], "Si106": [3.93, 7.98, 2.88], "Si107": [7.79, 9.88, 10.4], "Si108": [1.26, 0.34, 7.84], "Si109": [10.73, 6.05, 3.49], "Pd110": [10.0, 7.32, 6.88]}}, "gap_in_hse06_ev": 4.78, "gap_in_r2scan_ev": 3.81, "levels": [{"charges": "+1/0", "above_valence_edge_in_hse06_ev": 0.22, "below_conduction_edge_in_hse06_ev": 4.55, "above_valence_edge_in_r2scan_ev": -0.12}, {"charges": "0/−1", "above_valence_edge_in_hse06_ev": 1.61, "below_conduction_edge_in_hse06_ev": 3.17, "above_valence_edge_in_r2scan_ev": 0.7, "notes_on_hse06": ["Here the spin changes on the atoms beside the Pd, and hardly on the Pd itself."]}, {"charges": "−1/−2", "above_valence_edge_in_hse06_ev": 2.08, "below_conduction_edge_in_hse06_ev": 2.7, "above_valence_edge_in_r2scan_ev": 1.6, "notes_on_hse06": ["Here the spin changes on the atoms beside the Pd, and hardly on the Pd itself."]}], "vertical_levels": [{"from_charge": "+1", "to_charge": "0", "above_valence_edge_in_hse06_ev": 1.03, "below_conduction_edge_in_hse06_ev": 3.75}, {"from_charge": "0", "to_charge": "+1", "above_valence_edge_in_hse06_ev": -0.45, "below_conduction_edge_in_hse06_ev": 5.23, "notes_on_hse06": ["Here it lies within the valence band."]}, {"from_charge": "0", "to_charge": "−1", "above_valence_edge_in_hse06_ev": 3.54, "below_conduction_edge_in_hse06_ev": 1.24}, {"from_charge": "−1", "to_charge": "0", "above_valence_edge_in_hse06_ev": 0.09, "below_conduction_edge_in_hse06_ev": 4.69}, {"from_charge": "−1", "to_charge": "−2", "above_valence_edge_in_hse06_ev": 3.04, "below_conduction_edge_in_hse06_ev": 1.73}, {"from_charge": "−2", "to_charge": "−1", "above_valence_edge_in_hse06_ev": 1.21, "below_conduction_edge_in_hse06_ev": 3.57}], "states_in_hse06": [{"charge": "+1", "unpaired_electrons": 1, "carriers": "on or beside the defect", "lowest_of_the_charges_tried_at_fermi_levels": "below 0.22 eV", "formation_energy_in_r2scan_ev": 6.75, "correction_included_in_hse06_ev": 0.41, "bonds_of_the_added_Pd": "N at 1.86, O at 1.93, N at 2.08, O at 2.43, Si at 2.65 Å", "new_bonds_between_anions": ["N1–N23 at 1.48 Å"], "atoms_with_most_spin": [{"atom": "Pd110", "spin": 0.4}, {"atom": "N33", "spin": 0.36, "from_the_added_atom_angstrom": 1.9, "bonds": "Si at 1.73, Si at 1.73, Pd at 1.86 Å"}], "other_minima": [{"uncorrected_energy_over_this_in_hse06_ev": 0.43, "unpaired_electrons": 3}, {"uncorrected_energy_over_this_in_hse06_ev": 0.71, "unpaired_electrons": 3, "carriers": "some trapped elsewhere in the film"}], "unpaired_electrons_tried_in_either_method": [1, 3, 5], "starts": {"HSE06": 6, "r²SCAN": 22}, "largest_force_ev_per_angstrom": 0.014, "relaxed_positions_of_atoms_that_moved_over_0.15_angstrom": {"N1": [7.74, 8.35, 7.76], "N5": [0.1, 7.45, 9.86], "N8": [4.94, 7.57, 9.37], "N13": [0.36, 10.37, 9.32], "N22": [10.83, 10.23, 3.63], "N23": [9.05, 8.66, 8.37], "N28": [8.83, 8.63, 11.09], "N33": [9.19, 5.3, 6.67], "N34": [9.26, 2.7, 6.69], "O46": [9.36, 8.79, 5.69], "O49": [8.56, 10.92, 9.43], "O50": [2.35, 10.16, 7.29], "O51": [0.58, 4.36, 7.52], "O53": [0.61, 6.88, 6.71], "O56": [7.55, 10.49, 1.14], "O61": [7.44, 6.88, 5.44], "O63": [5.05, 9.06, 7.3], "Si71": [9.89, 4.02, 7.6], "Si76": [7.8, 8.38, 6.0], "Si82": [9.37, 7.64, 9.82], "Si88": [3.97, 10.26, 7.01], "Si94": [9.83, 10.4, 8.57], "Si96": [9.82, 8.9, 4.14], "Si98": [6.05, 8.58, 8.52], "Si107": [7.85, 9.97, 10.58], "Si108": [1.34, 0.19, 7.8], "Pd110": [9.66, 6.99, 7.29]}}, {"charge": "0", "unpaired_electrons": 0, "carriers": "on or beside the defect", "lowest_of_the_charges_tried_at_fermi_levels": "above 0.22 eV and below 1.61 eV", "formation_energy_in_r2scan_ev": 6.63, "bonds_of_the_added_Pd": "N at 1.91, O at 1.98, N at 2.10, Si at 2.50, Si at 2.63 Å", "new_bonds_between_anions": ["N1–N23 at 1.49 Å"], "other_minima": [{"uncorrected_energy_over_this_in_hse06_ev": 0.39, "unpaired_electrons": 2}], "unpaired_electrons_tried_in_either_method": [0, 2, 4], "starts": {"HSE06": 2, "r²SCAN": 25}, "largest_force_ev_per_angstrom": 0.016, "relaxed_positions_of_atoms_that_moved_over_0.15_angstrom": {"N1": [7.71, 8.41, 7.78], "N5": [0.11, 7.46, 9.87], "N8": [4.96, 7.58, 9.37], "N13": [0.35, 10.38, 9.33], "N23": [9.04, 8.72, 8.38], "N28": [8.84, 8.64, 11.09], "N33": [9.27, 5.24, 6.6], "N34": [9.25, 2.66, 6.72], "O46": [9.38, 8.79, 5.69], "O49": [8.57, 10.97, 9.47], "O50": [2.34, 10.17, 7.28], "O51": [0.61, 4.33, 7.57], "O53": [0.57, 6.88, 6.77], "O56": [7.54, 10.48, 1.16], "O61": [7.48, 6.86, 5.44], "O62": [8.5, 6.3, 9.83], "O63": [5.03, 9.07, 7.31], "Si71": [9.91, 4.04, 7.56], "Si76": [7.83, 8.35, 6.03], "Si82": [9.37, 7.66, 9.79], "Si88": [3.96, 10.27, 7.02], "Si94": [9.81, 10.41, 8.59], "Si96": [9.83, 8.89, 4.15], "Si98": [6.06, 8.61, 8.52], "Si107": [7.86, 9.98, 10.59], "Si108": [1.32, 0.19, 7.81], "Pd110": [9.58, 6.95, 7.41]}}, {"charge": "−1", "unpaired_electrons": 1, "carriers": "on or beside the defect", "lowest_of_the_charges_tried_at_fermi_levels": "above 1.61 eV and below 2.08 eV", "formation_energy_in_r2scan_ev": 7.33, "correction_included_in_hse06_ev": 0.15, "bonds_of_the_added_Pd": "N at 1.95, N at 1.96, O at 1.99, N at 2.33, O at 2.41 Å", "atoms_with_most_spin": [{"atom": "N23", "spin": 0.68, "from_the_added_atom_angstrom": 2.0, "bonds": "Si at 1.72, Si at 1.76, Pd at 1.96 Å"}, {"atom": "N1", "spin": 0.11, "from_the_added_atom_angstrom": 2.3, "bonds": "Si at 1.67, Si at 1.68, Pd at 2.33 Å"}], "other_minima": [{"uncorrected_energy_over_this_in_hse06_ev": 0.94, "unpaired_electrons": 3, "carriers": "some trapped elsewhere in the film"}], "unpaired_electrons_tried_in_either_method": [1, 3], "starts": {"HSE06": 2, "r²SCAN": 19}, "largest_force_ev_per_angstrom": 0.028, "relaxed_positions_of_atoms_that_moved_over_0.15_angstrom": {"N1": [7.39, 7.96, 7.63], "N8": [4.85, 7.56, 9.38], "N23": [9.67, 8.78, 8.41], "N33": [9.11, 5.35, 6.66], "N34": [9.23, 2.73, 6.67], "O46": [9.22, 8.72, 5.65], "O49": [8.55, 10.89, 9.36], "O51": [0.54, 4.35, 7.5], "O53": [0.52, 6.88, 6.75], "O56": [7.5, 10.5, 1.05], "O61": [7.4, 6.85, 5.17], "O62": [8.57, 6.3, 9.9], "O63": [4.88, 9.02, 7.31], "Si71": [9.83, 4.12, 7.53], "Si76": [7.65, 8.26, 6.01], "Si94": [9.92, 10.47, 8.61], "Si98": [5.99, 8.45, 8.43], "Si103": [1.47, 5.69, 7.2], "Pd110": [9.54, 7.1, 7.41]}}, {"charge": "−2", "unpaired_electrons": 0, "carriers": "on or beside the defect", "lowest_of_the_charges_tried_at_fermi_levels": "above 2.08 eV", "formation_energy_in_r2scan_ev": 8.93, "correction_included_in_hse06_ev": 0.84, "bonds_of_the_added_Pd": "N at 1.97, N at 2.00, O at 2.04, N at 2.26, O at 2.40 Å", "other_minima": [{"uncorrected_energy_over_this_in_hse06_ev": 0.97, "unpaired_electrons": 2}], "unpaired_electrons_tried_in_either_method": [0, 2], "starts": {"HSE06": 2, "r²SCAN": 16}, "largest_force_ev_per_angstrom": 0.022, "relaxed_positions_of_atoms_that_moved_over_0.15_angstrom": {"N1": [7.27, 7.79, 7.54], "N13": [0.43, 10.68, 9.46], "N21": [6.4, 9.31, 9.88], "N23": [9.56, 8.83, 8.46], "N28": [8.87, 8.67, 11.07], "N33": [9.09, 5.35, 6.64], "N34": [9.23, 2.73, 6.67], "O46": [9.2, 8.71, 5.64], "O49": [8.61, 11.0, 9.48], "O51": [0.53, 4.35, 7.48], "O53": [0.47, 6.91, 6.83], "O56": [7.42, 10.47, 1.07], "O61": [7.41, 6.84, 5.07], "O62": [8.57, 6.36, 9.94], "O63": [4.85, 9.02, 7.32], "Si71": [9.81, 4.14, 7.52], "Si76": [7.63, 8.21, 5.98], "Si82": [9.47, 7.74, 9.74], "Si94": [9.91, 10.42, 8.64], "Si98": [5.99, 8.41, 8.4], "Si103": [1.44, 5.72, 7.2], "Pd110": [9.42, 7.12, 7.43]}}]}